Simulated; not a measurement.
{"formula": "Th2Se5", "space_group": "Pbcn", "property": "an insulator's quasiparticle gap, as photoemission measures it", "method": {"name": "a repeat of G₀W₀, starting from the crystal as relaxed in r²SCAN", "program": "Our DFT code for the ground state", "settings": {"start": "r²SCAN"}, "as_run": ["VASP couldn't repeat G₀W₀ from r²SCAN. VASP has no PAW file for GW of Th."], "the_first_calculation_in_general": "One step of many-body perturbation theory corrects a starting functional's band edges for screened exchange and correlation. Excitons, phonons and spin–orbit coupling, which usually lower absorption edges, are left out. Started from r²SCAN it averaged 0.1 eV above 24 simple solids' measured gaps, and started from HSE06 0.3, scattering by 0.2. From r²SCAN, shallow filled d levels left gaps too narrow, by 1.4 eV in CuCl and 0.5 in ZnO, probably partly because our basis is incomplete. Our DFT code calculates the quasiparticle levels. Our own scripts extrapolate them in plane waves and k-points, interpolate the corrections onto the crystal's denser bands, and for heavy atoms may estimate spin–orbit coupling from its effect in r²SCAN."}, "structure": {"cell": {"a": 8.029, "b": 10.722, "c": 8.041}, "sites": [["Th", "8d", 0.262, 0.1471, -0.0129], ["Se", "4c", 0, 0.7496, 0.25], ["Se", "8d", 0.11, 0.1021, 0.3596], ["Se", "8d", 0.1325, 0.3927, 0.1162]], "relaxed_in": "r²SCAN", "starting_structure": "a measured one from the Crystallography Open Database"}, "values": {}, "notes_on_the_results": {"notes": ["VASP couldn't repeat G₀W₀ from r²SCAN. VASP has no PAW file for GW of Th."]}}